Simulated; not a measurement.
{"formula": "Fe2Co3Ni2", "space_group": "C2/m", "property": "Bader charges", "method": {"name": "r²SCAN, with Bader's analysis of the density", "program": "our DFT code", "known_error": "In our tests on over 100 crystals, our DFT code's and VASP's mean charges of an element differed by 0.01 e in the median, and by about 0.3 e at most, in perchlorates, where our DFT code's match a calculation with all the electrons."}, "notes": ["Sites are numbered by element in the order of the structure's list, and are given only where an element's atoms differ by 0.05 e or more.", "A Bader charge is not an oxidation state: in a salt it's usually smaller, and in an alloy it also counts how the atoms share the space.", "Our own script averages the atoms' charges, and gives any maximum of the density on a bond between two like atoms of a non-metal or metalloid to those atoms.", "Electrons between the atoms, as in an electride, count as an atom's unless the density has a maximum there.", "The remaining notes are on the crystal's structure and ground state.", "r²SCAN puts the magnetic metals Cr, Fe and Co too low in energy beside many of their compounds, so one that has been made can seem unstable, most of all where that element is among its competing phases.", "r²SCAN can give a metal moments that are too large, or that the real one lacks, and can choose the wrong order."], "structure": {"cell": {"a": 7.796, "b": 3.611, "c": 5.559, "beta": 99.39}, "sites": [["Fe", "4i", 0.2922, 0, 0.8507], ["Co", "2a", 0, 0, 0], ["Co", "4i", 0.1355, 0, 0.4263], ["Ni", "4i", 0.4228, 0, 0.2945]], "relaxed_in": "r²SCAN", "starting_structure": "a calculated one from the Alexandria database"}, "values": {"mean_charges_e": {"Fe": 0.33, "Co": -0.04, "Ni": -0.27}, "charges_of_unlike_sites_e": {"Co1": -0.1, "Co2": -0.01}, "mean_basin_volumes_Å3": {"Fe": 10.7, "Co": 11.1, "Ni": 11.3}}, "ground_state": {"method": "r²SCAN", "program": "our DFT code", "energy_above_hull_meV_per_atom": 101, "magnetic_order": "ferromagnetic"}, "run_times": {"this_property": ["Our DFT code, r²SCAN single point with Bader charges (7 atoms, 1,280 k-points, spin-polarised): 47 s on 16 vCPUs (AMD EPYC)."]}}